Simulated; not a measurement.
{"formula": "NbPd3Se4", "space_group": "P-43m", "property": "Bader charges", "method": {"name": "r²SCAN+rVV10, with Bader's analysis of the density", "program": "our DFT code", "known_error": "In our tests on over 100 crystals, our DFT code's and VASP's mean charges of an element differed by 0.01 e in the median, and by about 0.3 e at most, in perchlorates, where our DFT code's match a calculation with all the electrons."}, "notes": ["A Bader charge is not an oxidation state: in a salt it's usually smaller, and in an alloy it also counts how the atoms share the space.", "Our own script averages the atoms' charges, and gives any maximum of the density on a bond between two like atoms of a non-metal or metalloid to those atoms.", "Electrons between the atoms, as in an electride, count as an atom's unless the density has a maximum there."], "structure": {"cell": {"a": 5.795}, "sites": [["Pd", "3c", 0, 0.5, 0.5], ["Nb", "1b", 0.5, 0.5, 0.5], ["Se", "4e", 0.2523, 0.2523, 0.2523]], "relaxed_in": "r²SCAN+rVV10", "starting_structure": "a calculated one from the Alexandria database"}, "values": {"mean_charges_e": {"Pd": 0.01, "Nb": 1.52, "Se": -0.39}, "mean_basin_volumes_Å3": {"Pd": 21.5, "Nb": 13.9, "Se": 29.1}}, "ground_state": {"method": "r²SCAN+rVV10", "program": "our DFT code", "energy_above_hull_meV_per_atom": 145, "magnetic_order": "none"}, "run_times": {"this_property": ["Our DFT code, r²SCAN+rVV10 single point with Bader charges (8 atoms, 500 k-points): 21 s on 4 vCPUs (AMD EPYC)."]}}